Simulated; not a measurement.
{"formula": "NaUICl4", "space_group": "C2/m", "property": "orbital make-up of the electronic states", "method": {"name": "r²SCAN+U (U = 1 eV on uranium), with Löwdin's projections of the states", "program": "dft", "known_error": "We haven't tested it with a U on an f shell, and without a U another choice of orbitals often changes a share by 10 to 60% of itself, and typically moves a centre by 0.1 eV, or by 0.3 for an early metal's d and 0.7 for a metal's p."}, "notes": ["The DFT code projects the states on free atoms' orbitals, made orthogonal by Löwdin's method, and our own script averages over energy, so counts and shares are approximate.", "A shell's centre is the mean energy of the middle 80% of its filled states, over all its element's atoms, and its marks are the means around their 10% and 90% points. Its count includes its share of the bonds, so a formally empty shell has one too.", "Energies are from the valence-band top, and states are counted down to −12 eV, or −17 for U 6d, I 5p and Cl 3p. A shell may have gaps between its marks, so its centre is a mean and needn't be a level. Weight in a distant band can pull a mark far out, and the centre too.", "The U lowers the filled states of the shell that it acts on and raises the empty ones, so these figures depend on its size.", "In reality the 5f states of U are much changed by spin–orbit coupling and by correlation, which are left out, so their figures are only a rough guide.", "The shares of the highest filled and the lowest empty state are means over any states that are degenerate with them. Those within 0.3 eV can differ, since a flatter band nearby can outweigh that state.", "The rest of the states lies in shells that aren't named, such as most elements' outer s, or in no orbital, as between the atoms. Most metals' empty p shells aren't projected on, so their neighbours' counts and shares take in part of that weight.", "The d shell of U is wide enough to take in part of the neighbours' states, so its weight in the filled states can be too high.", "These states are calculated without spin–orbit coupling, which would split I 5p.", "The remaining notes are on the crystal's structure and ground state.", "The ground state's moments on uranium are the spins alone, without the orbital moments that spin–orbit coupling brings. The real moments on uranium, and their order, may be quite different, or they may vanish.", "In our tests on UO₂, CeO₂ and CeF₃, the gap in r²SCAN+U was about 1 to 3 eV too narrow (against the measured gaps in Chen and Kaltsoyannis, J. Phys. Chem. C 126, 11426, 2022; Lukens et al., Chemical Science, 2023; and Itoh et al., Journal of Luminescence, 2009).", "With spin–orbit coupling a gap in r²SCAN+U is usually too narrow, so it needn't be nearer the real one than the gap without.", "r²SCAN+U can choose the wrong magnetic order, or give one to a crystal that really has none."], "caution": "The crystal's structure or ground state is in some doubt; see the notes after the results.", "values": {"filled_shells": {"U 6d": {"electrons_per_atom": 2.2, "centre_eV": null, "lower_mark_eV": null, "upper_mark_eV": -1.9}, "U 5f": {"electrons_per_atom": 2.8, "centre_eV": -0.76, "lower_mark_eV": -2.3, "upper_mark_eV": 0.0}, "I 5p": {"electrons_per_atom": 5.2, "centre_eV": -1.21, "lower_mark_eV": -2.5, "upper_mark_eV": -0.5}, "Cl 3p": {"electrons_per_atom": 5.4, "centre_eV": -2.38, "lower_mark_eV": -3.3, "upper_mark_eV": -1.6}}, "shares_within_0.3_eV_of_the_valence_band_top_percent": {"U 5f": 76, "I 5p": 12, "Cl 3p": 10, "the rest": 1}, "shares_within_0.3_eV_of_the_conduction_band_bottom_percent": {"U 5f": 90, "Cl 3p": 6, "I 5p": 2, "U 6d": 1, "the rest": 1}, "shares_of_the_highest_filled_state_percent": {"U 5f": 65, "I 5p": 23, "Cl 3p": 11, "the rest": 1}, "shares_of_the_lowest_empty_state_percent": {"U 5f": 92, "Cl 3p": 5, "I 5p": 2, "the rest": 1}, "other_spins_edge_below_the_valence_band_top_eV": 0.55, "other_spins_edge_above_the_conduction_band_bottom_eV": 0.99, "top_and_bottom_have_opposite_spins": false}, "structure": {"cell": {"a": 12.271, "b": 8.935, "c": 10.554, "beta": 112.84}, "sites": [["Na", "4i", 0.113, 0, 0.3914], ["U", "4i", 0.3626, 0, 0.779], ["I", "4i", 0.3593, 0, 0.0722], ["Cl", "4i", 0.128, 0, 0.6639], ["Cl", "4i", 0.3606, 0, 0.5343], ["Cl", "8j", 0.1272, 0.2117, 0.2111]], "relaxed_in": "r²SCAN+U (U = 1 eV on uranium)", "starting_structure": "a calculated one from the Alexandria database"}, "ground_state": {"method": "r²SCAN+U", "program": "dft", "energy_above_hull_meV_per_atom": 41, "magnetic_order": "ferromagnetic", "kind_of_order_is_decided_in_this_method": false}, "notes_on_the_results": {"notes": ["Part of U 6d lies far down, among the s bands, which pull its lower mark down to −14.4 eV, and can pull its centre too, which comes out at −4.45 eV, so neither is given as a value.", "The remaining notes are on the crystal's structure and ground state.", "The magnetic order is undecided, since the lowest states are too close to rank with confidence.", "The electrons with a U may settle in several states, and this is the lowest that a search found in this cell."]}, "run_times": {"this_property": ["r²SCAN+U single point with density of states (14 atoms, 48 k-points, 384-point k-mesh for the density of states, spin-polarised): 2.2 min on 16 vCPUs (Intel Xeon)."]}}